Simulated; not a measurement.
{"formula": "Hf2ZrPd4P4", "space_group": "Pm", "property": "orbital make-up of the electronic states", "method": {"name": "r²SCAN, with Löwdin's projections of the states", "program": "our DFT code", "known_error": "In our tests on 61 crystals, our DFT code and VASP agreed within 0.05 eV on a centre and 1 point on a share nine times in ten, but another choice of orbitals often changes a share by 10 to 60% of itself, and typically moves a centre by 0.1 eV, or by 0.3 for an early metal's d and 0.7 for a metal's p."}, "notes": ["Our DFT code projects the states on free atoms' orbitals, made orthogonal by Löwdin's method, and our own script averages over energy, so counts and shares are approximate.", "A shell's centre is the mean energy of the middle 80% of its filled states, over all its element's atoms, and its marks are the means around their 10% and 90% points. Its count includes its share of the bonds, so a formally empty shell has one too.", "Energies are from the Fermi level, and states are counted down to −12 eV, or −17 for Hf 5d, Zr 4d and P 3p. A shell may have gaps between its marks, so its centre is a mean and needn't be a level. Weight in a distant band can pull a mark far out, and the centre too.", "Densities of states are of both spins, and are converged to about 5%, except beside narrow peaks and in dips. Those at the Fermi level are averaged over about 0.1 eV, so beside a steep edge they take in its tail.", "The rest of the states lies in shells that aren't named, such as most elements' outer s, or in no orbital, as between the atoms. Most metals' empty p shells aren't projected on, so their neighbours' counts and shares take in part of that weight.", "These states are calculated without spin–orbit coupling, which would split Hf 5d."], "values": {"filled_shells": {"Hf 5d": {"electrons_per_atom": 3.0, "centre_eV": -3.41, "lower_mark_eV": null, "upper_mark_eV": -0.9}, "Zr 4d": {"electrons_per_atom": 3.1, "centre_eV": -3.26, "lower_mark_eV": -8.1, "upper_mark_eV": -0.8}, "Pd 4d": {"electrons_per_atom": 9.2, "centre_eV": -4.0, "lower_mark_eV": -6.1, "upper_mark_eV": -1.8}, "P 3p": {"electrons_per_atom": 3.8, "centre_eV": -4.38, "lower_mark_eV": -6.7, "upper_mark_eV": -1.2}}, "states_at_the_fermi_level_per_eV_per_atom": 0.097, "mean_states_per_eV_per_atom_in_ranges_from_the_fermi_level": {"−1.5 to 0 eV": 0.44, "−0.3 to 0 eV": 0.11, "0 to 0.3 eV": 0.13, "0 to 1.5 eV": 0.41}, "shares_at_the_fermi_level_percent": {"Hf 5d": 27, "Pd 4d": 24, "P 3p": 23, "Zr 4d": 19, "the rest": 7}, "states_at_the_fermi_level_per_eV_per_atom_of_its_element": {"Hf 5d": 0.14, "Zr 4d": 0.21, "Pd 4d": 0.064, "P 3p": 0.062}}, "structure": {"cell": {"a": 6.494, "b": 3.787, "c": 7.46, "beta": 90.57}, "sites": [["Hf", "1a", 0, 0, 0], ["Hf", "1b", 0.4306, 0.5, 0.4841], ["Zr", "1a", 0.5025, 0, 0.8542], ["Pd", "1a", 0.1117, 0, 0.6059], ["Pd", "1a", 0.6121, 0, 0.2342], ["Pd", "1b", 0.3221, 0.5, 0.1126], ["Pd", "1b", 0.8197, 0.5, 0.7255], ["P", "1a", 0.2008, 0, 0.2967], ["P", "1a", 0.709, 0, 0.5457], ["P", "1b", 0.2115, 0.5, 0.7973], ["P", "1b", 0.7256, 0.5, 0.0451]], "relaxed_in": "r²SCAN", "starting_structure": "a calculated one from the Open Quantum Materials Database"}, "ground_state": {"method": "r²SCAN", "program": "our DFT code", "energy_above_hull_meV_per_atom": 12, "magnetic_order": "none"}, "notes_on_the_results": {"notes": ["Part of Hf 5d lies far down, among the s bands, which pull its lower mark down to −8.7 eV, so that isn't given as a value.", "Within 1.5 eV of the Fermi level the density of states, per eV and atom and averaged over about 0.1 eV, is highest (0.73) at −0.85 eV. Within 1.5 eV of the Fermi level it is lowest (0.085) at −0.10 eV."]}, "run_times": {"this_property": ["Our DFT code, r²SCAN single point with density of states (11 atoms, 270 k-points, 1,530-point k-mesh for the density of states): 80 s on 16 vCPUs (AMD EPYC)."]}}